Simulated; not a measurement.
{"material": "amorphous Hf₈₁Y₁₉ oxide", "family": "amorphous high-κ oxides", "design": {"base": "Hf", "second": "Y", "second_percent": 19, "third": null, "third_percent": 0, "fourth": null, "fourth_percent": 0, "nitrogen": 0}, "nominal_atomic_percent": {"Hf": 27.88, "O": 65.58, "Y": 6.54}, "method": "One cell of this glass, which learned potentials quenched from the melt and DFT then relaxed. One cell's values scatter about the glass's. Springs kept the hot anions from pairing. So fast a quench leaves more disorder than a real glass has, and the composition may really crystallise or unmix. VASP then calculated the cells in r²SCAN+rVV10 at one k-point, without spin. A cell counts as relaxed if no force is over 0.15 eV/Å. A learned potential proposes how the ions follow a strain or a field, and directions in which it slides are pinned. That can leave one cell's modulus a fifth too high. The moduli are Voigt's averages, an upper bound. Neighbours are counted within 1.32 times the cation's usual distance to its three nearest anions, and their means are over the cations. The mean bond length averages each kind of bond's median. The formation energy is from the elements' crystals and molecules, whose runs had their own cutoff and k-meshes, with no correction. The electrons' responses are plain r²SCAN's. The spectrum is of independent electrons on a finer mesh, with the empty bands raised by HSE06's shift. Tauc's line is fitted where α is 30,000 to 200,000 per cm, and no gap is given where it ends well below the cells' lowest transitions. The index is at 633 nm, from ε∞ in a finite field, with that spectrum's dispersion.", "check_against_measurements": {"summary": "Against measurements on dense films and bulk glasses of oxides and oxynitrides, this method's mean error, and its root-mean-square error in a change, were: density 1% low and 5% (45 cases); Young's modulus 18% low and 21% (29 cases); index 1% high and 3% (34 cases); dielectric constant κ 3% low and 37% (76 cases); Tauc gap 13% low and 23% (31 cases, and 1 with no value). Over amorphous materials of all sorts, they were 1% high and 2% for 50 bond lengths, and 1% high and 13% for 53 coordination numbers. No formation energy or thermal conductivity was compared.", "properties": {"density": {"bar": "met", "least_change_taken_as_resolved": "12%"}, "Young's modulus": {"bar": "missed, with an error in a change of 21% (23% among films), against a bar of 11% and 64% for predicting no change", "least_change_taken_as_resolved": "26%"}, "refractive index": {"bar": "missed, with an error in a change of 4.1% among films, against a bar of 3.5% and 19% for predicting no change", "least_change_taken_as_resolved": "7%"}, "dielectric constant κ": {"bar": "missed, with an error in a change of 37% (45% among films), against a bar of 15% and 90% for predicting no change", "least_change_taken_as_resolved": "57%"}, "Tauc gap": {"bar": "missed, with an error in a change of 23%, against a bar of 9% and 39% for predicting no change", "least_change_taken_as_resolved": "26%"}, "mean bond length": {"bar": "missed, with an error in a change of 2.7% among films, against a bar of 2% and 22% for predicting no change", "least_change_taken_as_resolved": "4%"}, "mean coordination number": {"bar": "missed, with an error in a change of 13% (15% among films), against a bar of 10% and 69% for predicting no change", "least_change_taken_as_resolved": "17%"}}}, "atoms_in_the_cell": {"Hf": 28, "O": 65, "Y": 6}, "density_g_per_cm3": 9.123, "youngs_modulus_gpa": 153.385, "mean_coordination": 6.912, "mean_bond_length_angstrom": 2.173, "formation_energy_ev_per_atom": -3.766, "static_dielectric_constant": 20.158, "refractive_index": 2.113, "tauc_gap_ev": 5.426, "bulk_modulus_gpa": 145.086, "shear_modulus_gpa": 57.934, "electronic_dielectric_constant": 4.335, "hse06_gap_between_levels_at_gamma_ev": 5.139, "failures": [], "structure_from_the_learned_potential": {"cubic_cell_side_angstrom": 10.632, "positions_angstrom": {"Hf": [[8.988, 4.209, 3.282], [9.275, 5.107, 10.109], [4.23, 4.236, 3.465], [4.287, 4.38, 6.891], [9.577, 7.795, 7.825], [6.767, 9.831, 9.718], [0.174, 6.99, 1.518], [4.029, 4.545, 10.107], [5.5, 9.75, 4.153], [3.177, 1.625, 5.288], [6.568, 4.191, 1.291], [3.323, 7.258, 5.328], [9.815, 2.062, 5.58], [2.454, 9.179, 3.011], [0.794, 1.223, 2.924], [2.414, 6.916, 8.636], [1.442, 10.256, 0.038], [6.337, 6.851, 8.547], [9.016, 9.764, 4.126], [6.435, 2.234, 4.252], [3.808, 9.902, 8.346], [7.862, 7.772, 1.894], [0.874, 4.458, 7.095], [10.397, 6.664, 4.75], [6.494, 6.572, 4.63], [8.434, 0.945, 1.311], [9.743, 0.79, 8.232], [1.551, 4.127, 1.888]], "O": [[10.583, 9.539, 8.058], [7.808, 2.701, 2.271], [4.564, 9.809, 2.368], [10.455, 0.537, 1.187], [2.296, 5.912, 6.519], [8.414, 9.744, 2.047], [9.542, 0.145, 6.081], [2.454, 8.866, 9.499], [0.063, 5.541, 3.028], [1.119, 1.352, 4.997], [4.696, 3.128, 5.19], [0.374, 2.235, 7.315], [9.26, 7.3, 0.391], [6.575, 8.351, 0.473], [5.188, 8.499, 8.971], [0.633, 1.028, 9.517], [9.699, 8.361, 5.703], [6.494, 0.533, 0.676], [6.252, 6.795, 2.549], [6.29, 4.018, 7.253], [8.431, 0.556, 9.774], [2.634, 2.57, 3.289], [3.159, 6.394, 10.475], [3.068, 10.138, 4.66], [4.595, 5.645, 5.067], [8.352, 5.299, 1.654], [0.524, 9.907, 3.665], [6.931, 6.521, 6.61], [10.173, 6.119, 6.683], [2.681, 3.241, 0.422], [7.808, 8.629, 8.452], [5.442, 3.002, 0.077], [7.955, 3.62, 10.296], [8.303, 6.152, 8.704], [0.467, 6.996, 8.897], [5.13, 0.811, 5.187], [8.433, 2.183, 7.366], [4.605, 4.929, 1.566], [9.486, 1.156, 3.648], [10.592, 3.062, 2.432], [2.885, 8.417, 7.046], [4.323, 3.144, 8.529], [4.459, 6.022, 8.106], [2.234, 4.638, 8.715], [5.603, 0.386, 8.576], [8.143, 3.126, 4.928], [3.632, 7.601, 3.23], [1.499, 7.818, 4.612], [6.418, 4.501, 3.574], [7.31, 8.465, 4.037], [10.449, 4.072, 5.303], [3.206, 0.549, 9.918], [8.464, 5.813, 4.557], [2.573, 3.241, 6.478], [7.173, 0.344, 3.986], [10.055, 4.269, 8.497], [2.543, 5.215, 3.153], [5.957, 5.674, 10.253], [5.163, 8.175, 5.373], [0.473, 5.222, 0.525], [1.445, 8.487, 1.305], [5.224, 2.499, 2.682], [9.678, 7.807, 3.075], [2.311, 0.288, 1.773], [2.83, 0.596, 7.119]], "Y": [[8.309, 4.666, 6.788], [4.395, 1.229, 1.139], [4.667, 7.304, 1.193], [2.253, 2.247, 8.692], [1.103, 9.795, 5.978], [6.564, 2.457, 8.799]]}}, "structure_relaxed_by_dft": {"cubic_cell_side_angstrom": 10.615, "positions_angstrom": {"Hf": [[8.961, 4.197, 3.268], [9.307, 5.115, 10.088], [4.243, 4.24, 3.489], [4.279, 4.372, 6.906], [9.541, 7.771, 7.791], [6.755, 9.826, 9.705], [0.197, 6.974, 1.514], [3.983, 4.519, 10.123], [5.481, 9.718, 4.126], [3.169, 1.622, 5.278], [6.552, 4.253, 1.275], [3.329, 7.23, 5.311], [9.79, 2.052, 5.559], [2.447, 9.166, 3.002], [0.784, 1.216, 2.909], [2.418, 6.915, 8.611], [1.438, 10.241, 0.034], [6.328, 6.847, 8.542], [9.005, 9.738, 4.116], [6.42, 2.217, 4.245], [3.8, 9.892, 8.329], [7.865, 7.734, 1.88], [0.878, 4.45, 7.07], [10.396, 6.639, 4.738], [6.506, 6.56, 4.629], [8.416, 0.943, 1.334], [9.72, 0.789, 8.212], [1.557, 4.131, 1.972]], "O": [[10.55, 9.514, 8.049], [7.768, 2.715, 2.255], [4.554, 9.782, 2.327], [10.436, 0.524, 1.176], [2.278, 5.906, 6.496], [8.403, 9.715, 2.042], [9.52, 0.132, 6.061], [2.427, 8.856, 9.463], [0.076, 5.508, 3.021], [1.11, 1.341, 4.979], [4.705, 3.118, 5.218], [0.367, 2.22, 7.286], [9.285, 7.294, 0.372], [6.597, 8.312, 0.445], [5.16, 8.491, 8.988], [0.624, 1.026, 9.493], [9.684, 8.336, 5.687], [6.485, 0.535, 0.682], [6.252, 6.743, 2.522], [6.283, 4.048, 7.289], [8.411, 0.57, 9.759], [2.598, 2.597, 3.288], [3.153, 6.393, 10.448], [3.063, 10.142, 4.634], [4.618, 5.633, 5.083], [8.354, 5.329, 1.654], [0.511, 9.886, 3.653], [6.957, 6.525, 6.603], [10.147, 6.095, 6.665], [2.655, 3.233, 0.451], [7.78, 8.618, 8.431], [5.433, 3.012, 0.103], [7.943, 3.661, 10.28], [8.293, 6.147, 8.703], [0.461, 6.951, 8.855], [5.119, 0.795, 5.176], [8.414, 2.184, 7.341], [4.558, 4.928, 1.579], [9.451, 1.145, 3.617], [10.556, 3.051, 2.424], [2.888, 8.409, 7.021], [4.316, 3.132, 8.536], [4.45, 6.058, 8.053], [2.26, 4.632, 8.685], [5.59, 0.39, 8.554], [8.125, 3.119, 4.914], [3.659, 7.603, 3.239], [1.505, 7.812, 4.592], [6.409, 4.487, 3.56], [7.295, 8.428, 3.999], [10.436, 4.053, 5.284], [3.199, 0.544, 9.9], [8.461, 5.798, 4.547], [2.567, 3.236, 6.463], [7.157, 0.324, 3.978], [10.055, 4.246, 8.484], [2.548, 5.238, 3.25], [5.919, 5.675, 10.245], [5.165, 8.163, 5.369], [0.5, 5.204, 0.544], [1.469, 8.473, 1.294], [5.169, 2.474, 2.717], [9.677, 7.776, 3.062], [2.304, 0.301, 1.776], [2.817, 0.595, 7.098]], "Y": [[8.302, 4.642, 6.794], [4.383, 1.246, 1.131], [4.663, 7.315, 1.178], [2.238, 2.234, 8.668], [1.104, 9.776, 5.967], [6.553, 2.458, 8.817]]}}, "run_times": ["melt and quench on the learned potential PET-MAD-S 1.6 (with VASP's single points, to correct its pressure), 6 runs (96 to 104 atoms): 6,153 to 17,915 s each on 4 vCPUs (AMD EPYC, Intel Xeon).", "r²SCAN+rVV10 relaxation in VASP, 6 runs (96 to 104 atoms): 357 to 714 s each on 16 vCPUs (AMD EPYC, Intel Xeon).", "r²SCAN response to a field in VASP, 4 runs (96 to 104 atoms): 1,044 to 2,310 s each on 16 vCPUs (AMD EPYC, Intel Xeon).", "r²SCAN+rVV10 force constants in VASP, 4 runs (96 to 104 atoms): 760 to 1,055 s each on 16 vCPUs (AMD EPYC).", "r²SCAN+rVV10 elastic constants in VASP, 6 runs (96 to 104 atoms): 759 to 1,821 s each on 16 vCPUs (AMD EPYC, Intel Xeon).", "HSE06 levels in VASP, 4 runs (96 to 104 atoms): 286 to 455 s each on 16 vCPUs (AMD EPYC, Intel Xeon).", "r²SCAN optical spectrum in VASP, 4 runs (96 to 104 atoms): 662 to 1,028 s each on 16 vCPUs (AMD EPYC, Intel Xeon)."]}